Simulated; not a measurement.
{"series": "on α-cristobalite SiO₂(101) with 4.9 single silanols per nm²: first GaL₃ binds at O–H and loses L as HL; and in this step the radical OH takes a hydrogen from the grafted group's L", "what_changes": "the ligand L", "about": "These values are gathered from the members' own records, and the series may have further members that aren't given here. A pair of members is compared in the methods that have both. The methods disagree on it if two put it in opposite orders, each by more than any stated margin, and it's otherwise too close to tell if one is within that margin. Signs are counted likewise. A percentage is null where the mean size is within the margin. Agreement between methods doesn't show that they're right.", "quantities": [{"quantity": "the largest rise on the whole way from the reactants to the products, any desorption included, in eV", "methods_and_checks": ["Plane-wave PAW DFT on slabs in VASP 6.6.1, with no zero-point terms. A learned potential proposed the structures, r²SCAN+rVV10 converged them, and any other method is a single point on those. This sort of step hasn't been checked against measurements. Where 17 of our saddles' energies from the gas were set against experiments, mostly for small molecules on silicon and metals, r²SCAN+rVV10 was off by 0.38 eV on average (70% of their mean size), and too low in 16. On the same structures the error was 0.30 eV (55%) in rev-vdW-DF2, 0.28 eV (51%) in RPBE. These checks, and any counts of repeated searches, are from calculations in our DFT code, another code. On our DFT code's structures for 81 cases, VASP's barriers and energies differed from that code's by a mean 0.016 eV in r²SCAN+rVV10 (1.4% of their mean size), by 0.009 eV or less in HSE06-D3(BJ) and RPBE (under 1%), and by 0.031 eV in rev-vdW-DF2 (3%). In the 38 quickest of 64 cases that were repeated whole, r²SCAN+rVV10's values differed by a median 0.013 eV (1%). But three of those searches ended with another path or site, and had values up to fourfold, or 1.5 eV, apart. RPBE has no dispersion term, so can put a state that dispersion binds, as it does a large adsorbed molecule, far too high. The methods' agreement is therefore also counted without it."], "members": [{"member": "Et", "note": "No saddle was found. Its radical was aimed by rule, with no wider search.", "r²SCAN+rVV10": 0.58, "HSE06-D3(BJ)": 0.55, "rev-vdW-DF2": 0.56, "RPBE": 0.31}, {"member": "Me", "note": "Its own record lists a doubt. Its radical was aimed by rule, with no wider search. It takes a hydrogen bond from an OH at the path's start, but not at its top saddle. Its saddle is very loose, or another motion's.", "r²SCAN+rVV10": 0.37, "HSE06-D3(BJ)": 0.34, "rev-vdW-DF2": 0.35, "RPBE": 0.2}], "agreement": {"margin": 0.03, "all methods but RPBE": {"on_each_member's_sign": {"agree": 2, "disagree": 0}, "on_each_pair's_order": {"agree": 1, "disagree": 0}}, "all methods": {"on_each_member's_sign": {"agree": 2, "disagree": 0}, "on_each_pair's_order": {"agree": 1, "disagree": 0}}, "HSE06-D3(BJ) against r²SCAN+rVV10": {"on_each_member's_sign": {"agree": 2, "disagree": 0}, "on_each_pair's_order": {"agree": 1, "disagree": 0}, "mean_difference": -0.03, "mean_absolute_difference_as_percent_of_the_mean_size": 6.3, "mean_absolute_difference_in_changes_between_members_as_percent_of_their_mean_size": 0.0}, "rev-vdW-DF2 against r²SCAN+rVV10": {"on_each_member's_sign": {"agree": 2, "disagree": 0}, "on_each_pair's_order": {"agree": 1, "disagree": 0}, "mean_difference": -0.02, "mean_absolute_difference_as_percent_of_the_mean_size": 4.2, "mean_absolute_difference_in_changes_between_members_as_percent_of_their_mean_size": 0.0}, "RPBE against r²SCAN+rVV10": {"on_each_member's_sign": {"agree": 2, "disagree": 0}, "on_each_pair's_order": {"agree": 1, "disagree": 0}, "mean_difference": -0.22, "mean_absolute_difference_as_percent_of_the_mean_size": 46.3, "mean_absolute_difference_in_changes_between_members_as_percent_of_their_mean_size": 47.6}}}, {"quantity": "the reaction energy, in eV", "methods_and_checks": ["Plane-wave PAW DFT on slabs in VASP 6.6.1, with no zero-point terms. A learned potential proposed the structures, r²SCAN+rVV10 converged them, and any other method is a single point on those. This sort of step hasn't been checked against measurements. Where 17 of our saddles' energies from the gas were set against experiments, mostly for small molecules on silicon and metals, r²SCAN+rVV10 was off by 0.38 eV on average (70% of their mean size), and too low in 16. On the same structures the error was 0.30 eV (55%) in rev-vdW-DF2, 0.28 eV (51%) in RPBE. These checks, and any counts of repeated searches, are from calculations in our DFT code, another code. On our DFT code's structures for 81 cases, VASP's barriers and energies differed from that code's by a mean 0.016 eV in r²SCAN+rVV10 (1.4% of their mean size), by 0.009 eV or less in HSE06-D3(BJ) and RPBE (under 1%), and by 0.031 eV in rev-vdW-DF2 (3%). In the 38 quickest of 64 cases that were repeated whole, r²SCAN+rVV10's values differed by a median 0.013 eV (1%). But three of those searches ended with another path or site, and had values up to fourfold, or 1.5 eV, apart. RPBE has no dispersion term, so can put a state that dispersion binds, as it does a large adsorbed molecule, far too high. The methods' agreement is therefore also counted without it."], "members": [{"member": "Et", "note": "Its radical was aimed by rule, with no wider search.", "r²SCAN+rVV10": -1.0, "HSE06-D3(BJ)": -0.94, "rev-vdW-DF2": -1.11, "RPBE": -1.09}, {"member": "Me", "note": "Its own record lists a doubt. Its radical was aimed by rule, with no wider search. It takes a hydrogen bond from an OH at the path's start, but not at its top saddle.", "r²SCAN+rVV10": -0.76, "HSE06-D3(BJ)": -0.71, "rev-vdW-DF2": -0.82, "RPBE": -0.78}], "agreement": {"margin": 0.03, "all methods but RPBE": {"on_each_member's_sign": {"agree": 2, "disagree": 0}, "on_each_pair's_order": {"agree": 1, "disagree": 0}}, "all methods": {"on_each_member's_sign": {"agree": 2, "disagree": 0}, "on_each_pair's_order": {"agree": 1, "disagree": 0}}, "HSE06-D3(BJ) against r²SCAN+rVV10": {"on_each_member's_sign": {"agree": 2, "disagree": 0}, "on_each_pair's_order": {"agree": 1, "disagree": 0}, "mean_difference": 0.055, "mean_absolute_difference_as_percent_of_the_mean_size": 6.3, "mean_absolute_difference_in_changes_between_members_as_percent_of_their_mean_size": 4.2}, "rev-vdW-DF2 against r²SCAN+rVV10": {"on_each_member's_sign": {"agree": 2, "disagree": 0}, "on_each_pair's_order": {"agree": 1, "disagree": 0}, "mean_difference": -0.085, "mean_absolute_difference_as_percent_of_the_mean_size": 9.7, "mean_absolute_difference_in_changes_between_members_as_percent_of_their_mean_size": 20.8}, "RPBE against r²SCAN+rVV10": {"on_each_member's_sign": {"agree": 2, "disagree": 0}, "on_each_pair's_order": {"agree": 1, "disagree": 0}, "mean_difference": -0.055, "mean_absolute_difference_as_percent_of_the_mean_size": 6.3, "mean_absolute_difference_in_changes_between_members_as_percent_of_their_mean_size": 29.2}}}]}